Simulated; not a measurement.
{"formula": "LaY4Sc", "space_group": "C2/m", "property": "plasma frequency and Fermi velocity", "method": {"name": "r²SCAN", "program": "The DFT code and BoltzTraP2 26.3.1", "known_error": "In our tests on 28 metals, its plasma frequencies missed the measured ones by 13% in the median and were mostly too high, most of all in the magnets Fe and FeSn, at 1.7 and 2.6 times the measured."}, "notes": ["BoltzTraP2 interpolated the bands from 396 irreducible k-points. The sums over the Fermi surface are at 300 K, without spin–orbit coupling. The plasma frequency is Drude's, unscreened. All electrons are taken to have one mean free path λ, which isn't calculated. Correlations that make electrons heavier are left out.", "These are the figures of the magnetic order that is given, and can change much with that order.", "The remaining notes are on the crystal's structure and ground state.", "r²SCAN can give a metal moments that are too large, or that the real one lacks, and can choose the wrong order."], "values": {"plasma_frequency_eV": 1.85, "rms_fermi_velocity_1e5_m_per_s": 1.92, "resistivity_times_mean_free_path_1e-16_ohm_m2": 29.5, "lowest_plasma_frequency_eV": 1.31, "highest_plasma_frequency_eV": 2.51, "resistivity_times_mean_free_path_along_best_axis_1e-16_ohm_m2": 17.1, "resistivity_times_mean_free_path_along_worst_axis_1e-16_ohm_m2": 56.0}, "structure": {"cell": {"a": 11.331, "b": 5.13, "c": 7.154, "beta": 108.86}, "sites": [["La", "2a", 0, 0, 0], ["Y", "4i", 0.3346, 0, 0.6644], ["Y", "4i", 0.3365, 0, 0.1707], ["Sc", "2c", 0, 0, 0.5]], "relaxed_in": "r²SCAN", "starting_structure": "a calculated one from the Alexandria database"}, "ground_state": {"method": "r²SCAN", "program": "dft", "energy_above_hull_meV_per_atom": 80, "magnetic_order": "antiferromagnetic"}, "notes_on_the_results": {"notes": ["The plasma frequency is 2.51 eV along b, 1.52 at 14° from the normal to the ab plane and 1.31 at 14° from a, with a root mean square of 1.85. On their own k-mesh, these sums have 1.17 states per eV and atom at the Fermi level.", "The resistivity times λ is 17.1 × 10⁻¹⁶ Ω m² along b, 39.7 at 12° from the normal to the ab plane and 56.0 at 12° from a, with a harmonic mean of 29.5."]}, "run_times": {"this_property": ["r²SCAN single point with band energies, 5 runs (12 atoms, 240 k-points, spin-polarised): from 51 s (bands at 65 k-points) to 80 s (bands at 396 k-points) on 16 vCPUs (AMD EPYC), summing to 5.6 min.", "BoltzTraP2, band interpolation and Boltzmann transport, 3 runs (12 atoms, 26 bands): from 4 s (65 irreducible k-points) to 7 s (396 irreducible k-points) on 4 vCPUs (AMD EPYC), summing to 15 s.", "Together these used 91 vCPU-minutes."]}}